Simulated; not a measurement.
{"formula": "Y2InSn2", "space_group": "P4/mbm", "property": "electric field gradients and quadrupole couplings", "method": {"name": "r²SCAN", "program": "dft", "known_error": "In our tests on 74 crystals, 83 quadrupole couplings of various elements lay typically 10% from the measured ones, and within 25% four times in five, though small ones can be far off."}, "notes": ["The gradients are for atoms at rest. Vzz is the tensor's principal value of largest size. A coupling is the size of eQVzz/h, for the isotope's tabulated quadrupole moment Q (Stone, IAEA, INDC(NDS)-0833, 2021).", "Spin–orbit coupling is left out, which can move the gradients at and beside In and Sn. In our tests it moved some heavy elements' by next to nothing, and Bi's in Bi₂Se₃ by over half."], "caution": "Some of these results are doubtful; see the notes after them.", "structure": {"cell": {"a": 7.809, "c": 4.419}, "sites": [["Y", "4g", 0.1757, 0.6757, 0], ["In", "2b", 0, 0, 0.5], ["Sn", "4h", 0.3706, 0.8706, 0.5]], "relaxed_in": "r²SCAN", "starting_structure": "a calculated one from the Alexandria database"}, "values": {"sites": {"Y": {"Vzz_1e21_V_per_m2": 5.32, "asymmetry": 0.25}, "In": {"Vzz_1e21_V_per_m2": -5.88, "asymmetry": 0.0, "Vzz_axis": "along c", "isotope": "115In", "quadrupole_coupling_size_MHz": 110, "highest_NQR_line_MHz": 18.3}, "Sn": {"Vzz_1e21_V_per_m2": -17.4, "asymmetry": 0.12}}}, "ground_state": {"method": "r²SCAN", "program": "dft", "energy_above_hull_meV_per_atom": 68, "magnetic_order": "none"}, "notes_on_the_results": {"notes": ["By Löwdin's projections, In's p orbital along the axis of Vzz holds 0.86 electrons, and the two across it 0.64 each on average. These counts move charge from anions to cations, so they compare only between sites with like neighbours, and to about 0.03 electron. In our tests such counts followed large changes of a gradient, but not always those of about 10%.", "At Y and Sn, a coarser mesh of k-points may change the gradient by up to a quarter, or by 0.04 × 10²¹ V/m² where it is small."]}, "run_times": {"this_property": ["r²SCAN single point with electric field gradients (10 atoms, 1,536 k-points): 20 s on 16 vCPUs (AMD EPYC).", "r²SCAN single point with electric field gradients (10 atoms, 640 k-points): 30 s on 4 vCPUs (AMD EPYC).", "r²SCAN single point (10 atoms, 350 k-points): 24 s on 4 vCPUs (AMD EPYC).", "Together these used 8.9 vCPU-minutes."]}}